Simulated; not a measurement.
{"formula": "SrPdAs", "space_group": "P-6m2", "property": "electric field gradients and quadrupole couplings", "method": {"name": "r²SCAN", "program": "dft", "known_error": "In our tests on 74 crystals, 83 quadrupole couplings of various elements lay typically 10% from the measured ones, and within 25% four times in five, though small ones can be far off."}, "notes": ["The gradients are for atoms at rest. Vzz is the tensor's principal value of largest size. A coupling is the size of eQVzz/h, for the isotope's tabulated quadrupole moment Q (Stone, IAEA, INDC(NDS)-0833, 2021). A site's number counts its element's sites in the structure's order."], "caution": "Some of these results are doubtful; see the notes after them.", "structure": {"cell": {"a": 4.287, "c": 13.393}, "sites": [["Sr", "1a", 0, 0, 0], ["Sr", "2g", 0, 0, 0.3338], ["Pd", "1d", "1/3", "2/3", 0.5], ["Pd", "2i", "2/3", "1/3", 0.1662], ["As", "1f", "2/3", "1/3", 0.5], ["As", "2h", "1/3", "2/3", 0.1668]], "relaxed_in": "r²SCAN", "starting_structure": "a calculated one from the Alexandria database"}, "values": {"sites": {"Sr1": {"Vzz_1e21_V_per_m2": -2.4, "asymmetry": 0.0, "isotope": "87Sr", "quadrupole_coupling_size_MHz": 17.7, "highest_NQR_line_MHz": 2.95}, "Sr2": {"Vzz_1e21_V_per_m2": -2.08, "asymmetry": 0.0, "isotope": "87Sr", "quadrupole_coupling_size_MHz": 15.4, "highest_NQR_line_MHz": 2.56}, "Pd1": {"Vzz_1e21_V_per_m2": null}, "Pd2": {"Vzz_1e21_V_per_m2": null}, "As1": {"Vzz_1e21_V_per_m2": -12.2, "asymmetry": 0.0, "Vzz_axis": "along c", "isotope": "75As", "quadrupole_coupling_size_MHz": 91.6, "highest_NQR_line_MHz": 45.8}, "As2": {"Vzz_1e21_V_per_m2": -9.48, "asymmetry": 0.0, "Vzz_axis": "along c", "isotope": "75As", "quadrupole_coupling_size_MHz": 71.3, "highest_NQR_line_MHz": 35.6}}}, "ground_state": {"method": "r²SCAN", "program": "dft", "energy_above_hull_meV_per_atom": 0, "magnetic_order": "none"}, "notes_on_the_results": {"notes": ["In 10²¹ V/m², Vzz comes out as +4.54 (asymmetry 0.00) at Pd1 and +6.42 (asymmetry 0.00) at Pd2. That isn't given as a value, since it's what is left of large parts that cancel, on which our codes have disagreed.", "At As2, a coarser mesh of k-points changes the gradient by 8%.", "By Löwdin's projections, As1's p orbital along the axis of Vzz holds 1.45 electrons, and the two across it 1.21 each on average; As2's p orbital along the axis of Vzz holds 1.40 electrons, and the two across it 1.22 each on average. These counts move charge from anions to cations, so they compare only between sites with like neighbours, and to about 0.03 electron. In our tests such counts followed large changes of a gradient, but not always those of about 10%.", "At Sr1 and Sr2, a coarser mesh of k-points may change the gradient by up to a quarter, or by 0.04 × 10²¹ V/m² where it is small."]}, "run_times": {"this_property": ["r²SCAN single point with electric field gradients (9 atoms, 2,166 k-points): 21 s on 16 vCPUs (AMD EPYC).", "r²SCAN single point with electric field gradients (9 atoms, 1,125 k-points): 43 s on 4 vCPUs (Intel Xeon).", "r²SCAN single point (9 atoms, 576 k-points): 30 s on 4 vCPUs (AMD EPYC).", "Together these used 10 vCPU-minutes."]}}